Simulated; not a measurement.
{"title": "A matched pair for the selective deposition of Ru: Ru(acac)₂(CO)₂, with SiMe₃(NMe₂) as the inhibitor, on Ru(0001) and on SiO₂", "precursor": "Ru(acac)₂(CO)₂ [bis(acetylacetonato)dicarbonylruthenium]", "inhibitor": "SiMe₃(NMe₂) [(dimethylamino)trimethylsilane]", "co-reactant": "H₂ [hydrogen]", "series": ["Selective deposition: each precursor, after SiMe₃(NMe₂) [(dimethylamino)trimethylsilane], on two surfaces. The first is bare Ru(0001), and the second is amorphous SiO₂ with 4.1 OH per nm²", "Selective deposition: Ru(acac)₂(CO)₂ [bis(acetylacetonato)dicarbonylruthenium], after each inhibitor, on two surfaces. The first is bare Ru(0001), and the second is amorphous SiO₂ with 4.1 OH per nm²"], "method": "Plane-wave PAW DFT, on periodic slabs. Learned potentials quenched any glass and proposed the poses and paths, and r²SCAN+rVV10 refined the lowest, so it gives the structures, bond lengths and charges. The other functionals' energies are single points on those structures, with hybrids only where the slab has a gap. A lower pose or path may exist, and only a few sorts of first reaction were searched. On a layer those were up to three sorts at what is left of the surface, and one attack on the inhibitor.", "known_errors": "Such calculations failed our test of whether they predict a measured selectivity. A kinetic rule, which we fixed beforehand, turned their energies into a call of growth on one surface, on the other, or with no selectivity. It was right for 22 of 50 published cases (44%), where always saying “no selectivity” is right for 25. Of the 25 selective cases it got 6 and had 3 backwards, and it called 9 of the other 25 selective. Where all the functionals agreed it was right for 19 of 38. On 24 further cases it got 11, as does that same guess. This tests the slabs, the energies and that rule together, and says nothing of any one energy's accuracy. The simpler comparisons of rates that are given here weren't tested themselves, and neither they nor the methods' agreement should be read as a forecast of whether or where a film grows. Each surface is one small, ideal patch, which is taken to stay as it is. A rate is that of the most reactive site that was found, however scarce, so a face with few such sites can seem as reactive as one with many. Steps, grain boundaries, dirt, later reactions, the precursor's decomposition in the gas and the growth of nuclei are left out, so a ratio of first steps' rates isn't a film's selectivity. This method's transition states missed our check against measurements: r²SCAN+rVV10 put 18 of 19, mostly of small molecules on silicon and metals, lower against the gas than experiments do, and was off by 0.38 eV on average (76% of their mean size, or 3.7 decades in a rate at 250 °C), and rev-vdW-DF2 by 0.30 eV (59%). A second check judged r²SCAN+rVV10's mean errors by pass marks that we fixed beforehand. Its measurements are mostly of small molecules, and its desorptions mostly of weakly bound ones, near 200 K. The 55 free-energy barriers to desorption from metals were 22% off, mostly too high, which passes, but is no better than guessing one value for all (rev-vdW-DF2 was 30% off, mostly too low, and misses). Without Au and Ag r²SCAN+rVV10's error is 32%, which would miss. The 31 on bare oxides and graphite were 18% off, which passes (rev-vdW-DF2 was 29% off, and misses). The 20 prefactors of desorption were 1.5 decades off, mostly too high, which only just passes, but is no better than guessing one value for all. The 16 free-energy barriers to a first reaction on metals were 26% off, mostly too low, which misses (rev-vdW-DF2 was 26% off, mostly too low, and misses). The 14 free-energy barriers to a layer's decomposition on metals were 51% off, mostly too high, which misses, and is no better than guessing one value for all (rev-vdW-DF2 was 50% off, and misses). The worst was four times too high, in a perfect layer that left its fragments no free site, and 3 more layers gave no value. The 10 chances that a precursor reacts at a collision were 4.2 decades off, too high in 8, which misses, and is no better than guessing one value for all (rev-vdW-DF2 was 4.0 decades off, too high in 8, and misses). About half of those references are our estimates from the dose that saturates a face, whereas the calculation is for its best site. The 12 chances that H₂ or CH₄ reacts at a collision with a metal were 1.6 decades off, too high in 12, which passes (rev-vdW-DF2 was 1.0 decades off, too high in 10, and passes). The 43 full layers' densities were 27% off, which misses. On metals the outcome was right for 42 of 43 molecules that react on heating, and 18 of 27 that leave whole, which misses. Another 5 of its slowest cases hadn't ended. No rate was checked for a precursor of Mo, Ru or Hf, on a native oxide, or for any precursor on a layer. The SiO₂ slab isn't in its lowest form. The values here count from the slab as it was prepared, unless they say otherwise.", "definitions": "Energies are electronic ones, in eV, with no zero-point term. A binding energy, a top and a reaction energy count from the surface and the molecule apart, and are negative where they lie lower. A reaction's top is its highest saddle, or what stands in for one, and its products may lie higher still. Its barrier is that top above the whole molecule's bound state, as it's given. No barrier was searched between that state and the gas or a path's start, so the desorption barrier is taken as the binding's size. A reaction's values are those of the site where its path was followed, and its product may lie lower at another. A table of the fastest reaction's rates takes each method's own fastest at each temperature. But on a layer each reaction's way in from the gas was followed too, and gives the top where it's the harder step. A layer's loss counts from the intact layer, with any co-reactant apart. It's that of one of the better-held molecules, so a weaker one may go sooner, and the last ones later. A method that has no value for it is given r²SCAN+rVV10's in the fates. Those and the uptakes are a freshly dosed layer's, before any co-reactant. A star marks what is bound to the surface, and ·H a molecule or ligand that has taken up a hydrogen.", "rates": {"about": "Rates are by transition-state theory, from each named method's energies on r²SCAN+rVV10's structures, with a value for each temperature. The spread is the range of the methods' logarithms. rev-vdW-DF2 and optB88-vdW are close kin, so their agreement shows little. Gases are ideal, with their translation, rigid rotation, symmetry number and spin. Calculated vibrations are r²SCAN+rVV10's harmonic ones, of the whole molecule and of the surface's light atoms that it engages. A small imaginary one counts as real, and any under 50 cm⁻¹ is raised to that. Estimated vibrations come from a rule of ours, which turns a gas's rigid motions into soft vibrations and is fitted to calculated ones, so their prefactors are only typical ones. On 919 calculated states, most of them outside that fit, it misses the free energy's thermal part by 12% on average (about 13-fold in a rate at 280 °C), and by far more with bulky ligands, so it's shifted to match a like calculated state where there is one. For a bulky precursor that is bonded or reacting on an insulator's layer, that shift instead comes from fits of ours to how tightly its structure is held, made on about 4,000 calculated states. With each face left out in turn, they miss those states' thermal part by 5% on average (about threefold in a rate at 250 °C). They're less sure in the most crowded states, and at a top that is no saddle. On a conductor's layer the same fits are used, and are less sure, since they were made on insulators. They're corrected there by half of their mean miss on the clean face, for that precursor or else for others. Every site is taken to cover 0.2 nm², to match the calculated one, to ignore its neighbours and to trap each molecule that strikes it while it's empty. Desorption follows from that by detailed balance. “At once” marks a constant over kT/h, about 10¹³ s⁻¹, where this theory fails and no spread is given. A reaction's rate is how fast an unreacted site is converted for good, if that were its only reaction. A product can fall back until its by-product leaves, or until a further step uses it up, which is assumed to take a second. Only the time that a site spends unreacted is counted, so a rate can exceed that step's. A reaction with no barrier, whose product lies below the bound molecule, is taken straight from the gas, with no wait as that molecule, so its rate is an upper limit. A layer's group that leaves as a molecule counts as lost only once it's in the gas. An H atom that splits off an arriving molecule on a metal is assumed not to return. The rate includes the wait for a molecule, so it can't exceed the collisions, and methods that all reach that limit may still differ on the barrier. Tunnelling, other conformers and a weakly bound molecule's free gliding are left out, so the spread isn't the whole error. These are single steps on an ideal face, and not rates of growth.", "celsius": [150, 250, 350], "pressures_Pa": {"precursor": 10, "inhibitor": 100, "co-reactant": 100}}, "surfaces": {"Ru(0001)": {"is": "bare Ru(0001)", "work_function_eV": {"r²SCAN+rVV10": 5.14}}, "SiO₂": {"is": "amorphous SiO₂ with 4.1 OH per nm²", "note": "This is one patch of 1.5 nm² of one glass, whose sites differ from each other and from other patches'. It has strained small rings, and hollows about 5 Å deep.", "slab's_band_edges_from_the_vacuum_eV": {"r²SCAN+rVV10": {"highest_filled": -8.15, "lowest_empty": -1.93}, "HSE06-D3(BJ)": {"highest_filled": -9.09, "lowest_empty": -1.75}}}}, "precursor_on_the_clean_surfaces": {"Ru(0001)": {"cell": "1.57 nm², 100 atoms before the gas, 3×3 k-points and 540 eV", "doubts": ["Some of these results are doubtful; see the notes after them."], "whole_molecule": {"held_by": "5 bonds between its C and the face's Ru, 3 bonds between its Ru and the face's Ru and 4 bonds between its O and the face's Ru", "shortest_distances_Å": {"its C to the face's Ru": 2.04, "its Ru to the face's Ru": 2.56, "its O to the face's Ru": 2.09}, "its_most_stretched_bond": "Ru–O, by 116%", "bader_charge_of_the_bound_molecule_e": -1.45, "binding_energy_eV": {"r²SCAN+rVV10": -4.32, "rev-vdW-DF2": -3.51, "optB88-vdW": -3.38, "spread": "0.94 eV (22%)"}, "vibrations": "calculated", "desorption": {"log10_prefactor_per_second_at_250_C": 20.9, "log10_rate_constant_per_second": {"r²SCAN+rVV10": [-31.3, -21.3, -14.5], "rev-vdW-DF2": [-21.7, -13.5, -8.0], "optB88-vdW": [-20.1, -12.2, -6.9], "spread": [11.2, 9.1, 7.6]}}}, "fastest_reaction_by_r²SCAN+rVV10_at_250_C": {"equation": "Ru(acac)₂(CO)₂ → C₁₂H₁₃O₆Ru* + H*, by C–H scission", "doubts": ["Some of these results are doubtful; see the notes after them."], "sort": "scission of one of its C–H bonds", "lengths_at_its_top_Å": {"C–H, parting": 1.4}, "bader_charge_of_the_gas's_atoms_at_its_end_e": -1.39, "reaction_energy_eV": {"r²SCAN+rVV10": -4.4, "rev-vdW-DF2": -3.51, "optB88-vdW": -3.37, "spread": "1.03 eV (23%)"}, "vibrations": "calculated and estimated", "log10_prefactor_per_second_at_250_C": 12.0, "notes_on_the_results": {"doubts": ["By r²SCAN+rVV10 at 250 °C its H could return within a second, so its rate holds only if that H is carried off.", "Its reaction energy is that of a lower form of the product, to which no way was calculated."]}}, "other_reactions": [{"equation": "Ru(acac)₂(CO)₂ → Ru(acac)₂(CO)* + CO*", "doubts": ["Some of these results are doubtful; see the notes after them."], "r²SCAN+rVV10": {"reaction_energy_eV": -4.27}, "notes_on_the_results": {"doubts": ["At 250 °C its product mostly falls back.", "Its reaction energy is that of a lower form of the product, to which no way was calculated."]}}, {"equation": "Ru(acac)₂(CO)₂ → Ru(acac)(CO)₂* + acac*", "doubts": ["Some of these results are doubtful; see the notes after them."], "r²SCAN+rVV10": {"reaction_energy_eV": -4.32}, "notes_on_the_results": {"doubts": ["At 250 °C its product mostly falls back.", "One of its bonds parts where no saddle was located, so its saddle is that of another stage.", "On its path the molecule comes near its periodic image, so the values include that contact.", "Its reaction energy is that of a lower form of the product, to which no way was calculated."]}}], "notes_on_the_results": {"doubts": ["The bound molecule has a bond far longer than in the gas (Ru–O, by 116%), so it's only loosely called whole. Its binding, and the barriers that count from it, are those of a molecule that has already opened or partly come apart."]}}, "SiO₂": {"cell": "1.45 nm², 101 atoms before the gas, 1×1 k-points and 540 eV", "doubts": ["Some of these results are doubtful; see the notes after them."], "whole_molecule": {"held_by": "2 hydrogen bonds between its O and the face's H", "shortest_distances_Å": {"its O to the face's H": 1.76}, "bader_charge_of_the_bound_molecule_e": 0.08, "binding_energy_eV": {"r²SCAN+rVV10": -1.33, "rev-vdW-DF2": -1.21, "optB88-vdW": -1.55, "HSE06-D3(BJ)": -1.38, "ωB97M-V": -1.39, "spread": "0.34 eV (26%)"}, "vibrations": "calculated", "desorption": {"log10_prefactor_per_second_at_250_C": 20.5, "log10_rate_constant_per_second": {"r²SCAN+rVV10": [5.7, 8.6, 10.5], "rev-vdW-DF2": [7.1, 9.7, 11.4], "optB88-vdW": [3.1, 6.4, 8.7], "HSE06-D3(BJ)": [5.1, 8.1, 10.0], "ωB97M-V": [5.0, 8.0, 10.0], "spread": [4.0, 3.3, 2.7]}}}, "fastest_reaction_by_r²SCAN+rVV10_at_250_C": {"equation": "O–H* + Ru(acac)₂(CO)₂ → O–Ru(acac)(CO)₂* + Hacac", "doubts": ["Its top is the highest structure on the lowest way through all that DFT's search calculated, and may be no true saddle.", "Its rate, and any one energy for its whole equation, let the by-product leave as the product takes its settled form, which has more bonds to the face. No barrier to that was searched for, so the rate is an upper limit.", "Some of these results are doubtful; see the notes after them."], "sort": "exchange of its acac with the face's O–H", "lengths_at_its_top_Å": {"O–H, parting": 1.04, "H–O, forming": 1.41, "Ru–O, forming": 2.68}, "reaction_energy_with_the_by_product_in_the_gas_eV": {"r²SCAN+rVV10": 0.19, "rev-vdW-DF2": 0.26, "optB88-vdW": 0.15, "HSE06-D3(BJ)": 0.15, "ωB97M-V": 0.14, "spread": "0.12 eV (63%)"}, "vibrations": "calculated", "log10_prefactor_per_second_at_250_C": 12.5, "notes_on_the_results": {"doubts": ["An approximate top stands in for its transition state, so its rate is rough.", "On its path the molecule comes near its periodic image, so the values include that contact."]}}, "other_reactions": [{"equation": "Ru(acac)₂(CO)₂ → Ru(acac)₂(CO)* + CO", "r²SCAN+rVV10": {"reaction_energy_with_the_by_product_in_the_gas_eV": 0.46}}], "notes_on_the_results": {"doubts": ["D3's coefficients for Ru switch near these structures, by a step of about 0.09 eV for each such atom, so HSE06-D3(BJ)'s values are less sure."]}}}, "inhibitor_on_the_clean_surfaces": {"Ru(0001)": {"cell": "1.01 nm², 64 atoms before the gas, 3×3 k-points and 510 eV", "whole_molecule": {"held_by": "1 bond between its N and the face's Ru", "shortest_distances_Å": {"its N to the face's Ru": 2.35}, "its_most_stretched_bond": "Si–N, by 5%", "bader_charge_of_the_bound_molecule_e": 0.03, "binding_energy_eV": {"r²SCAN+rVV10": -1.45, "rev-vdW-DF2": -1.1, "optB88-vdW": -1.15, "spread": "0.35 eV (24%)"}, "vibrations": "calculated", "desorption": {"log10_prefactor_per_second_at_250_C": 18.7, "log10_rate_constant_per_second": {"r²SCAN+rVV10": [1.7, 5.0, 7.2], "rev-vdW-DF2": [5.9, 8.4, 10.0], "optB88-vdW": [5.3, 7.9, 9.6], "spread": [4.2, 3.4, 2.8]}}}, "fastest_reaction_by_r²SCAN+rVV10_at_250_C": {"equation": "SiMe₃(NMe₂) → C₅H₁₄NSi* + H*, by C–H scission", "doubts": ["Some of these results are doubtful; see the notes after them."], "sort": "scission of one of its C–H bonds", "lengths_at_its_top_Å": {"C–H, parting": 1.45}, "bader_charge_of_the_gas's_atoms_at_its_end_e": -0.6, "reaction_energy_eV": {"r²SCAN+rVV10": -2.25, "rev-vdW-DF2": -1.81, "optB88-vdW": -1.68, "spread": "0.57 eV (25%)"}, "vibrations": "calculated", "log10_prefactor_per_second_at_250_C": 12.0, "notes_on_the_results": {"doubts": ["Its reaction energy is that of a lower form of the product, to which no way was calculated."]}}, "other_reactions": [{"equation": "SiMe₃(NMe₂) → SiMe₃* + NMe₂*", "doubts": ["Some of these results are doubtful; see the notes after them."], "r²SCAN+rVV10": {"reaction_energy_eV": -2.14}, "notes_on_the_results": {"doubts": ["No path was found.", "On its path the molecule comes near its periodic image, so the values include that contact.", "Its reaction energy is that of a lower form of the product, to which no way was calculated."]}}]}, "SiO₂": {"cell": "1.45 nm², 101 atoms before the gas, 1×1 k-points and 540 eV", "whole_molecule": {"held_by": "1 hydrogen bond between its N and the face's H", "shortest_distances_Å": {"its N to the face's H": 1.61}, "its_most_stretched_bond": "Si–N, by 3%", "bader_charge_of_the_bound_molecule_e": 0.12, "binding_energy_eV": {"r²SCAN+rVV10": -1.08, "rev-vdW-DF2": -1.06, "optB88-vdW": -1.3, "HSE06-D3(BJ)": -1.18, "ωB97M-V": -1.06, "spread": "0.24 eV (22%)"}, "vibrations": "calculated", "desorption": {"log10_prefactor_per_second_at_250_C": 18.4, "log10_rate_constant_per_second": {"r²SCAN+rVV10": [6.5, 8.8, 10.3], "rev-vdW-DF2": [6.8, 9.0, 10.5], "optB88-vdW": [4.0, 6.7, 8.6], "HSE06-D3(BJ)": [5.4, 7.9, 9.6], "ωB97M-V": [6.9, 9.1, 10.6], "spread": [2.9, 2.4, 2.0]}}}, "fastest_reaction_by_r²SCAN+rVV10_at_250_C": {"equation": "O–H* + SiMe₃(NMe₂) → O–SiMe₃* + HNMe₂", "doubts": ["Some of these results are doubtful; see the notes after them."], "sort": "exchange of its NMe₂ with the face's O–H", "lengths_at_its_top_Å": {"O–H, parting": 2.16, "H–N, forming": 1.02, "Si–O, forming": 1.93}, "reaction_energy_with_the_by_product_in_the_gas_eV": {"r²SCAN+rVV10": -0.99, "rev-vdW-DF2": -0.92, "optB88-vdW": -1.02, "HSE06-D3(BJ)": -1.01, "ωB97M-V": -1.0, "spread": "0.10 eV (10%)"}, "desorption_barrier_of_the_by_product_eV": {"r²SCAN+rVV10": 0.51, "rev-vdW-DF2": 0.47, "optB88-vdW": 0.66, "HSE06-D3(BJ)": 0.54, "ωB97M-V": 0.54, "spread": "0.19 eV (37%)"}, "vibrations": "calculated", "log10_prefactor_per_second_at_250_C": 12.1, "notes_on_the_results": {"doubts": ["An approximate top stands in for its transition state, so its rate is rough.", "Its top is a saddle that a separate search of ours found, and wasn't converged again here."]}}}}, "inhibitor_layers": {"Ru(0001)": {"form": "a layer of SiC₅H₁₄N from SiMe₃(NMe₂), held by C–Ru and N–Ru bonds (SiMe₃(NMe₂) → SiC₅H₁₄N* + ½ H₂)", "molecules_in_the_cell": 3, "molecules_per_nm2": 1.9, "height_Å": 5.4, "bonds_to_the_face": {"C–Ru": {"for_each_molecule": 3.0, "mean_Å": 2.33}, "N–Ru": {"for_each_molecule": 1.0, "mean_Å": 2.34}}, "share_of_the_face_hidden_from_above": 0.8, "widest_opening_from_above_Å": 1.8, "widest_opening_with_one_missing_Å": 7.6, "energy_of_adding_the_first_eV": {"r²SCAN+rVV10": -1.65, "rev-vdW-DF2": -1.35, "optB88-vdW": -1.29, "spread": "0.36 eV (22%)"}, "loss_by_heat": {"equation": "C₅H₁₄NSi* → CH₂* + C₄H₁₂NSi*", "doubts": ["Only the scission of one of each molecule's Si–C bonds was searched. Its other bonds may part far sooner.", "Some of these results are doubtful; see the notes after them."], "reaction_energy_eV": {"r²SCAN+rVV10": -0.73, "rev-vdW-DF2": -0.68, "optB88-vdW": -0.59, "spread": "0.14 eV (19%)"}, "vibrations": "calculated and estimated", "log10_rate_of_crossing_its_top_per_molecule_per_second": {"r²SCAN+rVV10": [10.1, 10.6, 11.0], "rev-vdW-DF2": [10.3, 10.8, 11.1], "optB88-vdW": [9.4, 10.1, 10.5], "spread": [0.9, 0.7, 0.6]}, "notes_on_the_results": {"doubts": ["By r²SCAN+rVV10 at 250 °C its product mostly falls back, so its rate of crossing is an upper limit on its decomposing by this path.", "Another proposed path, which might be lower, came to nothing in DFT.", "In C₅H₁₄NSi* → CH₂* + C₄H₁₂NSi* nothing was followed to the gas. Its products were reached by no joined path, and may still lie far above their lowest places. So the molecule may decompose nearly as fast as it crosses that top.", "Its reaction energy is that of a lower form of the product, to which no way was calculated."]}}, "loss_by_H₂": {"equation": "C₅H₁₄NSi* + H₂ → SiMe₃(NMe₂) + H*", "doubts": ["Some of these results are doubtful; see the notes after them."], "reaction_energy_with_the_by_product_in_the_gas_eV": {"r²SCAN+rVV10": 0.61, "rev-vdW-DF2": 0.45, "optB88-vdW": 0.54, "spread": "0.16 eV (26%)"}, "vibrations": "calculated", "log10_rate_per_molecule_per_second": {"r²SCAN+rVV10": [-1.6, 2.5, 4.5], "rev-vdW-DF2": [1.6, 3.6, 3.9], "optB88-vdW": [2.0, 3.4, 3.5], "spread": [3.6, 1.1, 1.0]}, "notes_on_the_results": {"doubts": ["Its path passes through a minimum at -1.14 eV in r²SCAN+rVV10, and its rate includes the wait there, with another state's vibrations standing in for that minimum's.", "This is of H₂'s binding. The face has rearranged under the bound molecule, in that 2 of its Ru–C and 1 of its Ru–H bonds parted. The binding includes that, and no barrier to it was searched for.", "This is of H₂'s binding. The bound molecule has a bond far longer than in the gas (H–H, by 31%), so it's only loosely called whole.", "The layer is crowded, in that its weakest molecule gains 0.4 eV less than a lone one in r²SCAN+rVV10. Any one molecule's loss can relieve that, so a fast loss may only thin the layer."]}}}, "SiO₂": {"form": "a layer of SiC₃H₉ from SiMe₃(NMe₂), held by Si–O bonds, in place of some of the face's H (SiMe₃(NMe₂) + H* → SiC₃H₉* + C₂H₇N)", "molecules_in_the_cell": 4, "molecules_per_nm2": 2.8, "height_Å": 3.1, "bonds_to_the_face": {"Si–O": {"for_each_molecule": 1.0, "mean_Å": 1.67}}, "share_of_the_face_hidden_from_above": 0.79, "widest_opening_from_above_Å": 3.2, "widest_opening_with_one_missing_Å": 5.1, "face's_protons_left_in_the_cell": {"O–H": 2}, "energy_of_adding_the_first_eV": {"r²SCAN+rVV10": -1.06, "rev-vdW-DF2": -0.97, "optB88-vdW": -1.11, "HSE06-D3(BJ)": -1.12, "ωB97M-V": -1.06, "spread": "0.15 eV (14%)"}, "loss_by_heat": {"equation": "C₃H₉OSi* + H* → C₃H₁₀OSi", "doubts": ["Some of these results are doubtful; see the notes after them."], "reaction_energy_with_the_by_product_in_the_gas_eV": {"r²SCAN+rVV10": 2.16, "rev-vdW-DF2": 1.95, "optB88-vdW": 2.21, "HSE06-D3(BJ)": 2.31, "ωB97M-V": 2.17, "spread": "0.36 eV (17%)"}, "vibrations": "calculated and estimated", "log10_rate_per_molecule_per_second": {"r²SCAN+rVV10": [-5.6, -1.4, 1.1], "rev-vdW-DF2": [-3.7, -0.4, 1.9], "optB88-vdW": [-6.0, -1.5, 1.2], "HSE06-D3(BJ)": [-7.2, -2.5, 0.2], "ωB97M-V": [-5.7, -1.7, 0.8], "spread": [3.5, 2.1, 1.7]}, "notes_on_the_results": {"doubts": ["Its top has no imaginary vibration among the atoms that were moved, so it's very flat, or needs more of the face to move.", "A path with a saddle 0.28 eV lower was passed over, for its poorer product or its other stages.", "The step C₃H₉OSi* + H* → C₃H₁₀OSi uses up a cell's 2 remaining acidic H, so by itself it can take at most 2 of its 4 molecules, and only thins the layer.", "The layer is crowded, in that its weakest molecule gains 0.4 eV less than a lone one in r²SCAN+rVV10. Any one molecule's loss can relieve that, so a fast loss may only thin the layer."]}}, "loss_by_H₂": {"equation": "C₃H₉Si* + H₂ → C₃H₁₀Si + H*", "doubts": ["Some of these results are doubtful; see the notes after them."], "reaction_energy_with_the_by_product_in_the_gas_eV": {"rev-vdW-DF2": 1.13, "optB88-vdW": 1.4, "HSE06-D3(BJ)": 1.21, "ωB97M-V": 1.29}, "vibrations": "calculated", "log10_rate_per_molecule_per_second": {"rev-vdW-DF2": [-24.9, -19.4, -15.7], "optB88-vdW": [-25.6, -20.0, -16.1], "HSE06-D3(BJ)": [-25.7, -16.2], "ωB97M-V": [-27.4, -21.4, -17.4]}, "notes_on_the_results": {"doubts": ["The layer is crowded, in that its weakest molecule gains 0.4 eV less than a lone one in r²SCAN+rVV10. Any one molecule's loss can relieve that, so a fast loss may only thin the layer."]}}}}, "precursor_on_a_full_layer": {"Ru(0001)": {"note": "These take the layer as given, though r²SCAN+rVV10 doesn't show it to stay at 150 or 250 or 350 °C.", "cell": "1.57 nm², with 163 atoms in the slab and its layer, 2×2 k-points and a cutoff of 540 eV", "doubts": ["Some of these results are doubtful; see the notes after them."], "not_searched": ["The clean face's reaction Ru(acac)₂(CO)₂ → C₁₂H₁₃O₆Ru* + H*, by C–H scission wasn't searched here."], "whole_molecule": {"held_by": "bonding of its C to the face's Ru, bonding of its O to the face's Ru and bonding of its Ru to the face's Ru", "shortest_distances_Å": {"its O to the face's Ru": 2.1, "its C to the face's Ru": 1.98}, "height_of_its_Ru_above_the_undisturbed_layer's_highest_heavy_atom_Å": -1.8, "bader_charge_of_the_bound_molecule_e": -1.54, "binding_energy_eV": {"r²SCAN+rVV10": -1.51, "rev-vdW-DF2": -0.83, "optB88-vdW": -1.07, "spread": "0.68 eV (45%)"}, "vibrations": "estimated", "desorption": {"log10_prefactor_per_second_at_250_C": 23.0, "log10_rate_constant_per_second": {"r²SCAN+rVV10": [5.4, 8.7, 11.0], "rev-vdW-DF2": ["at once", "at once", "at once"], "optB88-vdW": [10.7, 13.0, "at once"]}}}, "notes_on_the_results": {"doubts": ["The search moved inhibitors by up to 3.0 Å across the face, and the energies include that. No barrier to those moves was calculated, so the layer may block more than this shows."]}}, "SiO₂": {"note": "These take the layer as given, though r²SCAN+rVV10 doesn't show it to stay at 350 °C.", "cell": "1.45 nm², with 149 atoms in the slab and its layer, 1×1 k-points and a cutoff of 540 eV", "doubts": ["Some of these results are doubtful; see the notes after them."], "whole_molecule": {"held_by": "no bond or hydrogen bond, going by distances", "shortest_distances_Å": {"its O to an inhibitor's H": 2.37}, "height_of_its_Ru_above_the_undisturbed_layer's_highest_heavy_atom_Å": 2.7, "bader_charge_of_the_bound_molecule_e": 0.01, "binding_energy_eV": {"r²SCAN+rVV10": -0.81, "rev-vdW-DF2": -0.74, "optB88-vdW": -1.16, "HSE06-D3(BJ)": -0.9, "ωB97M-V": -0.94, "spread": "0.42 eV (52%)"}, "vibrations": "estimated", "desorption": {"log10_prefactor_per_second_at_250_C": 18.7, "log10_rate_constant_per_second": {"r²SCAN+rVV10": [10.4, 12.0, 13.1], "rev-vdW-DF2": [11.2, 12.6, "at once"], "optB88-vdW": [6.2, 8.6, 10.2], "HSE06-D3(BJ)": [9.4, 11.2, 12.4], "ωB97M-V": [8.8, 10.7, 12.0], "spread": [5.0, 4.0, null]}}}, "notes_on_the_results": {"doubts": ["D3's coefficients for Ru switch near these structures, by a step of about 0.13 eV for each such atom, so HSE06-D3(BJ)'s values are less sure."]}}}, "precursor_on_a_layer_with_one_molecule_missing": {"Ru(0001)": {"note": "These take the layer as given, though r²SCAN+rVV10 doesn't show it to stay at 150 or 250 or 350 °C.", "cell": "1.57 nm², with 142 atoms in the slab and its layer, 2×2 k-points and a cutoff of 540 eV", "not_searched": ["No further reaction was searched, since in the learned potential the precursor reacts freely with the face itself."], "whole_molecule": {"held_by": "bonding of its C to the face's Ru, bonding of its O to the face's Ru and bonding of its Ru to the face's Ru", "shortest_distances_Å": {"its C to the face's Ru": 1.89, "its O to the face's Ru": 2.03}, "height_of_its_Ru_above_the_undisturbed_layer's_highest_heavy_atom_Å": -1.7, "bader_charge_of_the_bound_molecule_e": -1.51, "binding_energy_eV": {"r²SCAN+rVV10": -2.77, "rev-vdW-DF2": -2.1, "optB88-vdW": -2.31, "spread": "0.67 eV (24%)"}, "vibrations": "estimated", "desorption": {"log10_prefactor_per_second_at_250_C": 22.4, "log10_rate_constant_per_second": {"r²SCAN+rVV10": [-10.0, -3.8, 0.4], "rev-vdW-DF2": [-2.0, 2.7, 5.8], "optB88-vdW": [-4.6, 0.6, 4.1], "spread": [8.0, 6.5, 5.4]}}}, "fastest_reaction_by_r²SCAN+rVV10_at_250_C": {"equation": "Ru(acac)₂(CO)₂ → its products* (Ru–C parted)", "doubts": ["Some of these results are doubtful; see the notes after them."], "sort": "the reaction of a pose as DFT relaxed it", "reaction_energy_eV": {"r²SCAN+rVV10": -3.49, "rev-vdW-DF2": -2.82, "optB88-vdW": -3.05, "spread": "0.67 eV (19%)"}, "vibrations": "estimated", "notes_on_the_results": {"doubts": ["No barrier was found on the path to its product, so its rate is an upper limit.", "That nothing hinders its way from the gas is the learned potential's finding alone.", "The search moved inhibitors by up to 1.9 Å across the face, and the energies include that. No barrier to those moves was calculated, so the layer may block more than this shows."]}}}, "SiO₂": {"note": "These take the layer as given, though r²SCAN+rVV10 doesn't show it to stay at 350 °C.", "cell": "1.45 nm², with 137 atoms in the slab and its layer, 1×1 k-points and a cutoff of 540 eV", "doubts": ["Some of these results are doubtful; see the notes after them."], "whole_molecule": {"held_by": "no bond or hydrogen bond, going by distances", "shortest_distances_Å": {"its H to the face's Si": 2.98}, "height_of_its_Ru_above_the_undisturbed_layer's_highest_heavy_atom_Å": 2.8, "bader_charge_of_the_bound_molecule_e": 0.0, "binding_energy_eV": {"r²SCAN+rVV10": -0.73, "rev-vdW-DF2": -0.63, "optB88-vdW": -1.0, "HSE06-D3(BJ)": -0.78, "ωB97M-V": -0.84, "spread": "0.37 eV (51%)"}, "vibrations": "estimated", "desorption": {"log10_prefactor_per_second_at_250_C": 18.7, "log10_rate_constant_per_second": {"r²SCAN+rVV10": [11.3, 12.7, "at once"], "rev-vdW-DF2": [12.6, "at once", "at once"], "optB88-vdW": [8.1, 10.2, 11.5], "HSE06-D3(BJ)": [10.8, 12.3, "at once"], "ωB97M-V": [10.0, 11.7, 12.8], "spread": [4.5, null, null]}}}, "other_reactions": [{"equation": "Ru(acac)₂(CO)₂ → Ru(acac)₂(CO)* + CO", "doubts": ["Some of these results are doubtful; see the notes after them."], "r²SCAN+rVV10": {"reaction_energy_with_the_by_product_in_the_gas_eV": 1.02}, "notes_on_the_results": {"doubts": ["Its saddle wasn't followed down to the reactants and the products."]}}, {"equation": "O–[C₃H₉Si]* + Ru(acac)₂(CO)₂ → O–Ru(acac)(CO)₂* + [C₃H₉Si]acac, where the inhibitor's group is in square brackets", "doubts": ["Its way in between the inhibitors wasn't followed all the way from the gas, and may have a higher point."], "r²SCAN+rVV10": {"reaction_energy_with_the_by_product_in_the_gas_eV": 1.7}}], "notes_on_the_results": {"doubts": ["The bound precursor comes within 2.7 Å of its periodic image, so its energy includes that contact.", "D3's coefficients for Ru switch near these structures, by a step of about 0.11 eV for each such atom, so HSE06-D3(BJ)'s values are less sure."]}}}, "comparison": {"about": "These are calculated steps on ideal slabs, and no forecast of whether or where a film grows, even where the methods agree. A rule that we built on such steps called 22 of 50 published cases of selective deposition rightly (44%), where always saying “no selectivity” gets 25. What follows comes from the same states as the rates above. The precursor's uptake is how often an empty site gains it for at least a second. Where the bound molecule stays that long, every collision is assumed to count, less any that a calculated saddle before that state turns back. Otherwise it's the collisions times the chance of its likeliest reaction that leaves its central atom there. It has a range where a product can fall back or carry that atom off, or where the whole molecule, if it ignored its neighbours, would fill most sites but leaves within a second, as the further step that uses that state up takes a second or no time. Where r²SCAN+rVV10 has a by-product leave within that second, its calculated exit is the further step, and gives no range. By our own criterion the inhibitor stays where a lone molecule takes the layer's form within 100 s at 100 Pa, and then can't return to the gas within a second. A form that loses an H to a metal, or an acidic one to a bare metallic nitride's N or a metal's adsorbed O (whose hop to the metal is assumed), stays instead unless it's over 0.2 eV uphill in free energy, with that H adsorbed or gone as H₂ at 0.1 Pa, and always where we lack the H's energy. The layer is then taken to be complete, unless heat removes one of its molecules, or takes one over the top of a scission on a metal (other than a β hydrogen's), within a second, which may only thin it, and the precursor then has no rate. Nor has it where a form that wouldn't last crosses such a top, or loses one of two fragments other than H, sooner than it returns to the gas. Otherwise, where no form stays the surface is taken to be clean, though a few molecules may still break there, and where only another form does, whose layer wasn't calculated, the precursor has no rate. A layer is full by our own cut-off on what a further molecule gains, and a missing molecule's site is as it was before the inhibitor came. Further bonds, cross-links and reactions of a molecule's leftover ligands are left out, and only a few sorts of loss were searched. A form that has given off a by-product is assumed not to return, though on a hydroxylated oxide it might, by taking a neighbouring OH's proton.", "the_inhibitor's_fate": {"Ru(0001)": {"note": "These leave out a possible way of decomposing, which wasn't searched.", "r²SCAN+rVV10": ["thins or decomposes", "thins or decomposes", "thins or decomposes"], "rev-vdW-DF2": ["thins or decomposes", "thins or decomposes", "thins or decomposes"], "optB88-vdW": ["thins or decomposes", "thins or decomposes", "thins or decomposes"]}, "SiO₂": {"r²SCAN+rVV10": ["stays", "stays", "is thinned by heat"], "rev-vdW-DF2": ["stays", "stays", "is thinned by heat"], "optB88-vdW": ["stays", "stays", "is thinned by heat"], "HSE06-D3(BJ)": ["stays", "stays", "is thinned by heat"], "ωB97M-V": ["stays", "stays", "is thinned by heat"]}}, "log10_of_the_precursor's_uptake_on_Ru(0001)_over_that_on_SiO₂": {"without the inhibitor": {"r²SCAN+rVV10": [5.9, 6.3, 6.6], "rev-vdW-DF2": [6.8, 7.0, 7.2], "optB88-vdW": ["0.0 to 3.0", 3.4, 4.1], "spread": [6.8, 3.6, 3.1]}}, "at_250_C": {"the inhibitor": "By r²SCAN+rVV10, on Ru(0001) the inhibitor thins or decomposes, and on SiO₂ it stays. On Ru(0001) heat breaks up a better-held molecule of the layer in very roughly 10^-11 s (C₅H₁₄NSi* → CH₂* + C₄H₁₂NSi*, -0.7 eV), though its fragments may rejoin. What that leaves can differ from the calculated gap. On Ru(0001) H₂ removes a better-held molecule of the layer in about 10^-3 s (C₅H₁₄NSi* + H₂ → SiMe₃(NMe₂) + H*, +0.6 eV), which may only thin it, as it's crowded. What that leaves can differ from the calculated gap. On SiO₂ the inhibitor's own barrier is rough, as its top is no saddle. On SiO₂ heat removes a better-held molecule of the layer in very roughly 10^1 s (C₃H₉OSi* + H* → C₃H₁₀OSi, +2.2 eV), but that uses up the acidic H, and so only thins it. What that leaves can differ from the calculated gap. On SiO₂ one more molecule would still lower the free energy, by about 0.5 eV. On SiO₂ our full layer is denser than most measured trimethylsilyl layers on silica, so a real one may block far less.", "without the inhibitor": "By r²SCAN+rVV10, on Ru(0001) the precursor binds by 4.3 eV and stays, and is assumed to be taken up at every collision, which is an upper limit, as any barrier on its way in is left out. On Ru(0001) its bound state already has a bond far longer than in the gas, and so is partly reacted. On SiO₂ the precursor is taken up by reacting (O–H* + Ru(acac)₂(CO)₂ → O–Ru(acac)(CO)₂* + Hacac), at very roughly 10^-2 s⁻¹. On SiO₂ the top is approximate, so the rate is rough. On SiO₂ part of that reaction's way has no calculated top, so the rate may be too high. Its calculated uptake is at least tenfold faster on Ru(0001) by all 3 methods. It's over 1 s⁻¹ on both by optB88-vdW."}}}